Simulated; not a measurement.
{"material": "amorphous Ti₀.₈Zn₀.₂O₁.₈ on monolayer WS₂", "family": "amorphous insulators on monolayer channels", "design": {"channel": "WS2", "host": "Ti", "guest": "Zn", "share": 0.2, "nitrogen": 0}, "what": "one periodic stack of amorphous Ti₀.₈Zn₀.₂O₁.₈ and monolayer WS₂, with two interfaces", "formula": "Ti36W12Zn9H8O85S24", "method": "A stack is periodic, with one perfect trigonal prismatic sheet of 12 formula units between the two faces of a film of the insulator. The film was melted and quenched alone by the learned potential PET-MAD, with every mass set to 25 u, and four hydrogens on each face, which extra anions balance (two H₂O in an oxide). Restraints kept it within 21 Å, the anions apart, and each hydrogen on an anion near its face. That potential, with D3's dispersion, laid the sheet on the film and set the stack's height. Then r²SCAN+rVV10 relaxed its atoms for up to about eight steps at Γ, and r²SCAN at one other k-point lined up the sheet and the film's middle by the potentials at their atoms. The insulator's edges are medians over 6 cells of the glass alone, which PET-MAD quenched and r²SCAN relaxed. They are from PBE0 with 1/ε∞ of exact exchange, in one snapshot of PET-MAD's zero-point and 300 K vibrations. The sheet is cut from the 2H crystal, as r²SCAN+rVV10 relaxes that. Its edges are the free sheet's in HSE06, each moved as spin–orbit coupling moves r²SCAN's. The code is our DFT code, but for the crystal, the spin–orbit shifts and the glass's ε∞, which are VASP's.", "check_against_measurements": {"summary": "This method failed its check, against 20 barriers for holes by photoemission on MoS₂ and WS₂ of one or more layers. A change of insulator was 1.31 eV off (root mean square), where 0.5 was allowed and predicting no change gives 1.28. The values were 1.0 eV off, and the worst, one each of TiO₂ and ZnO, 2.5 eV. Three changes of channel on silica were 0.95 eV off, against 0.57. Six conduction edges by internal photoemission were from 0.4 eV too low to 1.4 eV too high. These figures are from before hydrogen was tethered to the anions in the melt. The channel's gap, which the barrier for electrons subtracts, is unchecked, as are the density, the permittivity and the bonds.", "properties": {}}, "caveats": ["The barriers rest on the dipoles of the film's faces, which the potential and the assumed amount of hydrogen set, and the standard errors leave that out. The potential feels no long-range field, and nothing keeps a film unpolarised. So a stack's barriers are for the film's middle, between faces whose own can differ by 2 eV. An insulator that is grown on a sheet may meet it quite differently, and its screening of the sheet's gap isn't included.", "A stack has a gap if r²SCAN gives it over 0.3 eV at its one k-point. The others are averaged in, and the mean is unsound if they are the majority.", "By our own rule, a cell is partly crystallised if its cations' strongest Bragg peak is over half a perfect crystal's. Glassy ones have 0.15 to 0.4 of it, and some lie between.", "The hybrid's gaps of these glasses can miss those of real films by about 2 eV either way. Silica's is 9.9 eV against a measured 8.9 (Afanas'ev and Stesmans, 2000).", "The quick quench leaves defects in some films, such as molecules of water, or silicon with under four anions."], "this_stack": {"electron_barrier_ev": 0.364, "hole_barrier_ev": 2.211, "r2scan_gap_at_one_k_point_ev": 1.803}, "mean_of_all_stacks": {"electron_barrier_ev": 0.301, "hole_barrier_ev": 2.275, "percent_with_a_gap": 100.0}, "partly_crystallised": false, "strongest_bragg_peak_of_the_cations": 0.182, "closest_pair_across_without_hydrogen": {"atoms": "S–O", "angstrom": 2.91}, "hydrogens_on_no_anion": 0, "oxygens_with_two_or_more_hydrogens": 1, "quench_ps": 15.3, "structure_from_learned_potential": {"lattice_angstrom": [[10.97, 0.0, 0.0], [-5.485, 9.5, 0.0], [0.0, 0.0, 24.135]], "sites_fractional": [["W", 0.1791, 0.7057, 0.0665], ["S", 0.8466, 0.3739, 0.0017], ["S", 0.8449, 0.3722, 0.131], ["W", 0.3458, 0.0406, 0.066], ["S", 0.0117, 0.7054, 0.0029], ["S", 0.013, 0.7064, 0.1319], ["W", 0.1799, 0.2067, 0.0668], ["S", 0.8455, 0.8725, 0.0028], ["S", 0.8456, 0.874, 0.1319], ["W", 0.3458, 0.5397, 0.0663], ["S", 0.0128, 0.2058, 0.0018], ["S", 0.0124, 0.2063, 0.1311], ["W", 0.5125, 0.8734, 0.0655], ["S", 0.1789, 0.5389, 0.0018], ["S", 0.1796, 0.5394, 0.1314], ["W", 0.5119, 0.3736, 0.0664], ["S", 0.1789, 0.0399, 0.0027], ["S", 0.18, 0.0404, 0.1317], ["W", 0.6791, 0.7064, 0.0671], ["S", 0.3457, 0.3731, 0.0015], ["S", 0.3459, 0.3744, 0.1313], ["W", 0.8458, 0.0395, 0.0665], ["S", 0.513, 0.7059, 0.0015], ["S", 0.5118, 0.7081, 0.1308], ["W", 0.6789, 0.2073, 0.0656], ["S", 0.3449, 0.8726, 0.0011], ["S", 0.3467, 0.8747, 0.1297], ["W", 0.8451, 0.5393, 0.0671], ["S", 0.5122, 0.2075, 0.0011], ["S", 0.5125, 0.2073, 0.1306], ["W", 0.0125, 0.8731, 0.0674], ["S", 0.6793, 0.5401, 0.0021], ["S", 0.6779, 0.5391, 0.1318], ["W", 0.0126, 0.3729, 0.0666], ["S", 0.6801, 0.0401, 0.0011], ["S", 0.6788, 0.0417, 0.1295], ["Ti", 0.065, 0.9637, 0.8405], ["O", 0.9097, 0.9484, 0.8002], ["O", 0.1243, 0.0516, 0.6153], ["Ti", 0.053, 0.2583, 0.4908], ["O", 0.2039, 0.7047, 0.8173], ["Ti", 0.4191, 0.0375, 0.6481], ["O", 0.7078, 0.2048, 0.3442], ["O", 0.1639, 0.564, 0.2765], ["Zn", 0.6997, 0.236, 0.7221], ["O", 0.9408, 0.9361, 0.7002], ["Zn", 0.5256, 0.0377, 0.3789], ["O", 0.8702, 0.2304, 0.2391], ["O", 0.8665, 0.5349, 0.5274], ["Ti", 0.245, 0.118, 0.5435], ["Ti", 0.464, 0.4368, 0.5295], ["O", 0.4567, 0.4771, 0.6712], ["O", 0.5446, 0.3266, 0.3526], ["O", 0.5553, 0.7059, 0.4311], ["O", 0.9646, 0.7753, 0.5962], ["Zn", 0.6658, 0.9749, 0.6242], ["O", 0.8026, 0.8297, 0.4047], ["Ti", 0.0518, 0.8905, 0.6579], ["O", 0.8907, 0.3938, 0.4072], ["Ti", 0.2251, 0.8813, 0.4304], ["O", 0.9905, 0.1367, 0.4169], ["Ti", 0.8526, 0.1901, 0.3914], ["Ti", 0.3476, 0.1249, 0.7526], ["Ti", 0.3641, 0.5379, 0.4341], ["Ti", 0.1241, 0.5077, 0.5762], ["O", 0.6012, 0.1041, 0.6599], ["Ti", 0.6969, 0.6621, 0.4548], ["Ti", 0.4931, 0.2705, 0.4277], ["O", 0.7484, 0.2696, 0.5484], ["O", 0.1497, 0.6518, 0.7098], ["Ti", 0.8706, 0.7849, 0.7547], ["O", 0.427, 0.5994, 0.2578], ["Ti", 0.7539, 0.4094, 0.3602], ["Ti", 0.7289, 0.1056, 0.276], ["O", 0.4059, 0.1911, 0.6766], ["O", 0.8803, 0.7854, 0.4982], ["O", 0.3576, 0.5195, 0.5137], ["O", 0.6525, 0.9332, 0.2392], ["O", 0.7669, 0.5843, 0.3952], ["Zn", 0.2146, 0.6628, 0.3456], ["O", 0.2694, 0.5702, 0.6252], ["Ti", 0.1625, 0.7855, 0.7624], ["O", 0.3457, 0.4326, 0.3581], ["O", 0.0661, 0.7089, 0.4513], ["O", 0.5409, 0.7973, 0.6644], ["Zn", 0.4504, 0.2015, 0.2831], ["Ti", 0.1522, 0.2702, 0.3676], ["O", 0.655, 0.295, 0.4504], ["Ti", 0.7847, 0.7067, 0.333], ["Ti", 0.8857, 0.0786, 0.746], ["Ti", 0.5065, 0.7893, 0.2733], ["Ti", 0.3437, 0.6529, 0.8073], ["O", 0.5301, 0.4673, 0.4529], ["O", 0.3054, 0.2595, 0.7569], ["O", 0.3616, 0.8175, 0.2461], ["O", 0.172, 0.694, 0.5516], ["O", 0.1202, 0.9671, 0.4084], ["O", 0.281, 0.0135, 0.2759], ["O", 0.2912, 0.4937, 0.84], ["O", 0.711, 0.6974, 0.6399], ["O", 0.636, 0.6469, 0.5298], ["Ti", 0.575, 0.6578, 0.691], ["Ti", 0.7504, 0.4126, 0.5876], ["O", 0.4977, 0.8644, 0.3436], ["O", 0.1462, 0.1564, 0.8653], ["Ti", 0.5278, 0.973, 0.7922], ["O", 0.5668, 0.1273, 0.253], ["Zn", 0.9798, 0.4012, 0.2776], ["O", 0.9987, 0.7769, 0.8048], ["O", 0.865, 0.4763, 0.3049], ["Ti", 0.0037, 0.1445, 0.6215], ["Ti", 0.7931, 0.7792, 0.5739], ["Ti", 0.8659, 0.3877, 0.4835], ["O", 0.1589, 0.1375, 0.3262], ["O", 0.0813, 0.1083, 0.5138], ["O", 0.7099, 0.0553, 0.7676], ["O", 0.1844, 0.9257, 0.5152], ["O", 0.0186, 0.8835, 0.9069], ["O", 0.8631, 0.2071, 0.4751], ["O", 0.0541, 0.444, 0.5008], ["O", 0.237, 0.9937, 0.8093], ["O", 0.6652, 0.0196, 0.4281], ["O", 0.1384, 0.2594, 0.6707], ["O", 0.2158, 0.9489, 0.7019], ["O", 0.3846, 0.8788, 0.7427], ["Ti", 0.9346, 0.5198, 0.6914], ["Ti", 0.1329, 0.9569, 0.3306], ["O", 0.9605, 0.8295, 0.3056], ["O", 0.7509, 0.4351, 0.6631], ["O", 0.4588, 0.0174, 0.8679], ["O", 0.6746, 0.5597, 0.2903], ["Zn", 0.6594, 0.084, 0.5052], ["O", 0.8604, 0.1165, 0.6692], ["O", 0.2721, 0.615, 0.4104], ["Ti", 0.0265, 0.7289, 0.5203], ["O", 0.9797, 0.4774, 0.6198], ["O", 0.5425, 0.9421, 0.556], ["O", 0.2032, 0.3437, 0.4428], ["O", 0.3875, 0.6255, 0.7362], ["O", 0.2084, 0.8306, 0.3565], ["O", 0.6842, 0.6846, 0.7547], ["Ti", 0.6577, 0.8714, 0.3837], ["O", 0.049, 0.2877, 0.5719], ["O", 0.5947, 0.4105, 0.5702], ["O", 0.3933, 0.0811, 0.4077], ["O", 0.6444, 0.7569, 0.3211], ["Ti", 0.3519, 0.8828, 0.5448], ["O", 0.4126, 0.3373, 0.2523], ["O", 0.8801, 0.3929, 0.7421], ["O", 0.3701, 0.238, 0.4919], ["O", 0.3874, 0.0675, 0.5759], ["Ti", 0.3209, 0.3028, 0.6627], ["O", 0.5231, 0.1563, 0.7725], ["O", 0.3219, 0.2972, 0.5842], ["Zn", 0.1996, 0.3142, 0.8076], ["O", 0.3703, 0.8767, 0.4709], ["O", 0.0205, 0.3087, 0.3427], ["O", 0.0143, 0.226, 0.7745], ["Zn", 0.973, 0.9621, 0.4521], ["O", 0.8268, 0.9567, 0.5834], ["O", 0.503, 0.8188, 0.8305], ["O", 0.9591, 0.7111, 0.707], ["Ti", 0.4754, 0.4803, 0.2952], ["O", 0.3364, 0.8481, 0.6298], ["Ti", 0.3345, 0.7079, 0.6771], ["O", 0.7947, 0.0381, 0.3385], ["H", 0.5121, 0.0603, 0.2245], ["H", 0.24, 0.546, 0.2662], ["H", 0.2704, 0.7341, 0.2399], ["H", 0.309, 0.943, 0.2682], ["H", 0.9801, 0.7845, 0.9139], ["H", 0.4291, 0.9395, 0.8934], ["H", 0.3739, 0.0218, 0.8581], ["H", 0.1198, 0.1792, 0.9003]]}, "structure_after_r2scan": {"lattice_angstrom": [[10.97, 0.0, 0.0], [-5.485, 9.5, 0.0], [0.0, 0.0, 24.135]], "sites_fractional": [["W", 0.2013, 0.7453, 0.07], ["S", 0.8678, 0.4138, 0.0045], ["S", 0.8663, 0.4108, 0.1349], ["W", 0.3672, 0.0802, 0.0686], ["S", 0.0332, 0.7431, 0.0069], ["S", 0.0344, 0.7456, 0.1356], ["W", 0.2009, 0.2461, 0.0691], ["S", 0.8671, 0.9122, 0.0052], ["S", 0.867, 0.9129, 0.1352], ["W", 0.367, 0.5786, 0.0687], ["S", 0.0338, 0.246, 0.0042], ["S", 0.0348, 0.2458, 0.1345], ["W", 0.5345, 0.9129, 0.0683], ["S", 0.1998, 0.579, 0.0043], ["S", 0.2013, 0.5783, 0.1345], ["W", 0.5335, 0.4129, 0.0691], ["S", 0.1989, 0.0783, 0.0043], ["S", 0.2017, 0.0803, 0.1346], ["W", 0.7007, 0.7459, 0.0698], ["S", 0.3671, 0.4122, 0.0036], ["S", 0.3669, 0.413, 0.1339], ["W", 0.8676, 0.0792, 0.0694], ["S", 0.5347, 0.7454, 0.0038], ["S", 0.5327, 0.7458, 0.1334], ["W", 0.7006, 0.2464, 0.0686], ["S", 0.366, 0.9116, 0.0039], ["S", 0.3694, 0.9154, 0.1333], ["W", 0.8661, 0.5778, 0.0707], ["S", 0.5339, 0.2469, 0.0036], ["S", 0.5339, 0.2464, 0.1337], ["W", 0.0336, 0.9125, 0.0702], ["S", 0.7018, 0.5799, 0.0048], ["S", 0.6988, 0.5784, 0.1352], ["W", 0.0337, 0.4122, 0.0695], ["S", 0.7019, 0.0799, 0.0035], ["S", 0.7002, 0.0801, 0.1327], ["Ti", 0.0672, 0.9502, 0.8396], ["O", 0.9136, 0.9381, 0.7986], ["O", 0.1189, 0.0351, 0.617], ["Ti", 0.0465, 0.2533, 0.4903], ["O", 0.2042, 0.6776, 0.8224], ["Ti", 0.4518, 0.0472, 0.6316], ["O", 0.6982, 0.1964, 0.3443], ["O", 0.1603, 0.5525, 0.2771], ["Zn", 0.7008, 0.2191, 0.7249], ["O", 0.9229, 0.9147, 0.6986], ["Zn", 0.5195, 0.0315, 0.3778], ["O", 0.8632, 0.2311, 0.2405], ["O", 0.8577, 0.5243, 0.526], ["Ti", 0.2394, 0.11, 0.5421], ["Ti", 0.4528, 0.4276, 0.5286], ["O", 0.4502, 0.4546, 0.6758], ["O", 0.5326, 0.3155, 0.351], ["O", 0.5452, 0.6966, 0.4296], ["O", 0.9492, 0.7603, 0.5953], ["Zn", 0.6719, 0.9629, 0.6271], ["O", 0.7937, 0.8227, 0.4045], ["Ti", 0.0397, 0.8713, 0.6596], ["O", 0.882, 0.3839, 0.4065], ["Ti", 0.2142, 0.8698, 0.4282], ["O", 0.9848, 0.1293, 0.4166], ["Ti", 0.848, 0.1831, 0.3903], ["Ti", 0.3397, 0.0865, 0.7497], ["Ti", 0.3536, 0.5301, 0.4323], ["Ti", 0.1187, 0.4999, 0.5764], ["O", 0.6254, 0.1076, 0.6568], ["Ti", 0.6862, 0.6529, 0.4529], ["Ti", 0.4823, 0.2638, 0.4261], ["O", 0.7363, 0.2572, 0.5464], ["O", 0.1377, 0.6477, 0.7117], ["Ti", 0.8598, 0.7676, 0.7546], ["O", 0.4269, 0.595, 0.2545], ["Ti", 0.7424, 0.3988, 0.3606], ["Ti", 0.722, 0.1027, 0.2757], ["O", 0.3954, 0.1514, 0.6722], ["O", 0.8713, 0.7758, 0.4966], ["O", 0.3466, 0.5094, 0.5142], ["O", 0.6496, 0.9311, 0.2377], ["O", 0.7536, 0.5757, 0.394], ["Zn", 0.2497, 0.6853, 0.3374], ["O", 0.2659, 0.576, 0.6252], ["Ti", 0.1623, 0.7684, 0.7714], ["O", 0.338, 0.4259, 0.3569], ["O", 0.0561, 0.6993, 0.45], ["O", 0.5311, 0.7938, 0.6679], ["Zn", 0.438, 0.1908, 0.2807], ["Ti", 0.1448, 0.2635, 0.3665], ["O", 0.6488, 0.2982, 0.4482], ["Ti", 0.7748, 0.6977, 0.3316], ["Ti", 0.8884, 0.0644, 0.7442], ["Ti", 0.5086, 0.7839, 0.2716], ["Ti", 0.3465, 0.6339, 0.8075], ["O", 0.5171, 0.4587, 0.4517], ["O", 0.2952, 0.2222, 0.7508], ["O", 0.3527, 0.8092, 0.2507], ["O", 0.1615, 0.6856, 0.5513], ["O", 0.1109, 0.9572, 0.4077], ["O", 0.2683, 0.003, 0.2741], ["O", 0.3067, 0.474, 0.8366], ["O", 0.6856, 0.6837, 0.6369], ["O", 0.626, 0.6348, 0.5278], ["Ti", 0.558, 0.6439, 0.6915], ["Ti", 0.7424, 0.4023, 0.5861], ["O", 0.4863, 0.8532, 0.3428], ["O", 0.1517, 0.1451, 0.8599], ["Ti", 0.5305, 0.9568, 0.7919], ["O", 0.5551, 0.1167, 0.2531], ["Zn", 0.9738, 0.4022, 0.2793], ["O", 0.9958, 0.7606, 0.8038], ["O", 0.8509, 0.4676, 0.3049], ["Ti", 0.0123, 0.14, 0.6192], ["Ti", 0.7817, 0.7663, 0.5729], ["Ti", 0.8549, 0.3762, 0.4822], ["O", 0.1526, 0.1305, 0.3263], ["O", 0.0706, 0.0999, 0.516], ["O", 0.7111, 0.0419, 0.7644], ["O", 0.175, 0.9138, 0.5153], ["O", 0.0158, 0.8799, 0.9064], ["O", 0.8555, 0.1977, 0.4744], ["O", 0.0449, 0.4348, 0.5003], ["O", 0.2428, 0.9702, 0.8142], ["O", 0.6538, 0.0085, 0.4294], ["O", 0.1439, 0.2559, 0.6685], ["O", 0.179, 0.9204, 0.7127], ["O", 0.3751, 0.8635, 0.7466], ["Ti", 0.9217, 0.5071, 0.691], ["Ti", 0.1228, 0.9482, 0.3294], ["O", 0.9505, 0.8192, 0.3048], ["O", 0.7398, 0.4158, 0.6617], ["O", 0.4742, 0.0085, 0.8673], ["O", 0.662, 0.5518, 0.2887], ["Zn", 0.6527, 0.067, 0.5073], ["O", 0.8697, 0.1068, 0.6676], ["O", 0.2649, 0.6075, 0.406], ["Ti", 0.0135, 0.7193, 0.5187], ["O", 0.9736, 0.4704, 0.6193], ["O", 0.528, 0.937, 0.5611], ["O", 0.1955, 0.3362, 0.4417], ["O", 0.3725, 0.6114, 0.7332], ["O", 0.2023, 0.8268, 0.3548], ["O", 0.6715, 0.677, 0.7534], ["Ti", 0.6496, 0.8645, 0.384], ["O", 0.0519, 0.2873, 0.5717], ["O", 0.5873, 0.4009, 0.569], ["O", 0.388, 0.0715, 0.4108], ["O", 0.6398, 0.755, 0.32], ["Ti", 0.3348, 0.8675, 0.541], ["O", 0.3957, 0.3246, 0.2512], ["O", 0.8745, 0.3841, 0.7431], ["O", 0.3543, 0.2323, 0.4891], ["O", 0.3927, 0.0689, 0.563], ["Ti", 0.3193, 0.2798, 0.6654], ["O", 0.5205, 0.1347, 0.7702], ["O", 0.3187, 0.2811, 0.5849], ["Zn", 0.204, 0.2965, 0.8026], ["O", 0.3579, 0.8573, 0.4694], ["O", 0.0085, 0.297, 0.3422], ["O", 0.018, 0.2148, 0.7711], ["Zn", 0.9652, 0.9553, 0.452], ["O", 0.8139, 0.9434, 0.5803], ["O", 0.5083, 0.8018, 0.8278], ["O", 0.9215, 0.6841, 0.7027], ["Ti", 0.464, 0.4699, 0.2929], ["O", 0.3267, 0.8577, 0.6332], ["Ti", 0.3259, 0.7112, 0.6782], ["O", 0.7839, 0.0299, 0.3387], ["H", 0.4986, 0.0429, 0.2269], ["H", 0.2295, 0.5308, 0.2621], ["H", 0.2726, 0.7325, 0.232], ["H", 0.2951, 0.9307, 0.2677], ["H", 0.0022, 0.7935, 0.9231], ["H", 0.4505, 0.9392, 0.8963], ["H", 0.3886, 0.0135, 0.8589], ["H", 0.1636, 0.1743, 0.8982]]}, "definitions": "The barrier for holes is the channel's valence edge less the insulator's, and that for electrons is the insulator's conduction edge less the channel's. By our own rule, the glass's valence edge passes over one filled level for every 20 anions, which in oxides usually puts it 0.2 to 0.7 eV under the highest, and with nitrogen can put it further. Its conduction edge passes over up to as many empty levels that are spread over fewer than ten atoms.", "run_times": ["r²SCAN and HSE06 on the channel in our DFT code, 2 runs (3 to 12 atoms): 22 to 28 s each on 16 vCPUs (AMD EPYC, Intel Xeon).", "melt, quench and vibrations of the glass with PET-MAD, 6 runs (112 atoms): 2,624 to 3,456 s each on 4 vCPUs (AMD EPYC).", "r²SCAN relaxation of the glass in our DFT code, 6 runs (112 atoms): 181 to 658 s each on 16 vCPUs (AMD EPYC, Intel Xeon).", "levels of the glass in our DFT code, once with HSE06 and twice with dielectric-dependent PBE0, 6 runs (112 atoms): 344 to 886 s each on 16 vCPUs (AMD EPYC, Intel Xeon).", "melt and quench of the film with PET-MAD, 16 runs (138 atoms): 922 to 3,727 s each on 4 vCPUs (AMD EPYC, Intel Xeon).", "relaxation of the sheet on the film with PET-MAD and D3, 16 runs (174 atoms): 472 to 1,337 s each on 4 vCPUs (AMD EPYC).", "r²SCAN+rVV10 relaxation of the stack in our DFT code, 15 runs (174 atoms): 68 to 162 s each on 16 vCPUs (AMD EPYC, Intel Xeon).", "r²SCAN+rVV10 relaxation of the stack in our DFT code, with no result as it stopped with an error, 2 runs: 133 to 184 s each on 16 vCPUs (AMD EPYC)."]}